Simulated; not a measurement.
{"formula": "ScCuZnIn", "space_group": "F-43m", "property": "Bader charges", "method": {"name": "r²SCAN, with Bader's analysis of the density", "program": "our DFT code", "known_error": "In our tests on over 100 crystals, our DFT code's and VASP's mean charges of an element differed by 0.01 e in the median, and by about 0.3 e at most, in perchlorates, where our DFT code's match a calculation with all the electrons."}, "notes": ["A Bader charge is not an oxidation state: in a salt it's usually smaller, and in an alloy it also counts how the atoms share the space.", "Our own script averages the atoms' charges, and gives any maximum of the density on a bond between two like atoms of a non-metal or metalloid to those atoms.", "Electrons between the atoms, as in an electride, count as an atom's unless the density has a maximum there."], "values": {"mean_charges_e": {"Sc": 1.44, "Cu": -0.73, "Zn": -0.53, "In": -0.18}, "mean_basin_volumes_Å3": {"Sc": 11.5, "Cu": 17.6, "Zn": 17.6, "In": 20.8}}, "structure": {"cell": {"a": 6.463}, "sites": [["Sc", "4a", 0, 0, 0], ["Cu", "4c", 0.25, 0.25, 0.25], ["Zn", "4d", 0.75, 0.75, 0.75], ["In", "4b", 0.5, 0.5, 0.5]], "relaxed_in": "r²SCAN", "starting_structure": "a calculated one from the Open Quantum Materials Database"}, "ground_state": {"method": "r²SCAN", "program": "our DFT code", "energy_above_hull_meV_per_atom": 65, "magnetic_order": "none"}, "run_times": {"this_property": ["Our DFT code, r²SCAN single point with Bader charges (4 atoms, 15×15×15 k-mesh): 17 s on 4 vCPUs (AMD EPYC)."]}}